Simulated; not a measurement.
{"formula": "NbNi7Pt4", "space_group": "P-1", "property": "Bader charges", "method": {"name": "r²SCAN, with Bader's analysis of the density", "program": "our DFT code", "known_error": "In our tests on over 100 crystals, our DFT code's and VASP's mean charges of an element differed by 0.01 e in the median, and by about 0.3 e at most, in perchlorates, where our DFT code's match a calculation with all the electrons."}, "notes": ["Sites are numbered by element in the order of the structure's list, and are given only where an element's atoms differ by 0.05 e or more.", "A Bader charge is not an oxidation state: in a salt it's usually smaller, and in an alloy it also counts how the atoms share the space.", "Our own script averages the atoms' charges, and gives any maximum of the density on a bond between two like atoms of a non-metal or metalloid to those atoms.", "Electrons between the atoms, as in an electride, count as an atom's unless the density has a maximum there.", "The values leave out spin–orbit coupling.", "The remaining notes are on the crystal's structure and ground state.", "r²SCAN can give a metal moments that are too large, or that the real one lacks, and can choose the wrong order."], "structure": {"cell": {"a": 5.234, "b": 5.833, "c": 5.885, "alpha": 73.23, "beta": 78.5, "gamma": 63.95}, "sites": [["Nb", "1a", 0, 0, 0], ["Ni", "1d", 0.5, 0, 0], ["Ni", "2i", 0.0934, 0.1619, 0.3273], ["Ni", "2i", 0.258, 0.4974, 0.0017], ["Ni", "2i", 0.3363, 0.675, 0.32], ["Pt", "2i", 0.1593, 0.3467, 0.6821], ["Pt", "2i", 0.4138, 0.8224, 0.6688]], "relaxed_in": "r²SCAN", "starting_structure": "a calculated one from the Alexandria database"}, "values": {"mean_charges_e": {"Nb": 1.47, "Ni": 0.14, "Pt": -0.62}, "charges_of_unlike_sites_e": {"Ni1": 0.05, "Ni2": 0.15, "Ni3": 0.22, "Ni4": 0.11}, "mean_basin_volumes_Å3": {"Nb": 11.6, "Ni": 10.7, "Pt": 16.8}}, "ground_state": {"method": "r²SCAN", "program": "our DFT code", "energy_above_hull_meV_per_atom": 84, "magnetic_order": "ferromagnetic"}, "run_times": {"this_property": ["Our DFT code, r²SCAN single point with Bader charges (12 atoms, 648 k-points, spin-polarised): 4.7 min on 16 vCPUs (Intel Xeon)."]}}